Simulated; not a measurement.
{"formula": "Li2GeO3", "space_group": "Cmc2_1", "property": "relaxed structure and ground state", "method": {"name": "r²SCAN0", "program": "dft", "in_general": "The crystal is relaxed with density functional theory in a plane-wave PAW code, using r²SCAN0, a hybrid of r²SCAN with a quarter of exact exchange, with spin. DFT starts from a learned potential's guess (PET-MAD or PET-OMat) where that lies near the starting structure, and from the starting structure too where the guess goes far. A few collinear magnetic orders are tried wherever a moment survives, and the relaxation keeps the starting symmetry unless such an order lowers it. All this is at 0 K, for perfectly ordered crystals, without zero-point energy, spin–orbit coupling, a Hubbard U or long-range dispersion forces. Here r²SCAN relaxes each crystal first and searches its magnetic orders. r²SCAN0 then relaxes it again on a coarser k-mesh, and its energy is corrected to the usual mesh by the change that r²SCAN shows between the two. In HSE06, where we tested it, that leaves an error of about 2 meV per atom in an insulator, and up to 20 in a metal. Where both functionals give a crystal no moments and a gap of over 0.15 eV, and r²SCAN shows that the coarser mesh displaces its structure, that is corrected in the same way."}, "structure": {"cell": {"a": 9.534, "b": 5.414, "c": 4.813}, "sites": [["Li", "8b", 0.1761, 0.1578, 0], ["Ge", "4a", 0, 0.3209, 0.4917], ["O", "4a", 0, 0.3673, 0.8613], ["O", "8b", 0.1527, 0.1815, 0.3979]], "relaxed_in": "r²SCAN0", "starting_structure": "a measured one from the Crystallography Open Database", "before_relaxation": {"space_group": "Cmc2_1", "cell": {"a": 9.634, "b": 5.481, "c": 4.843}, "sites": [["Li", "8b", 0.1758, 0.156, 0], ["Ge", "4a", 0, 0.3218, 0.4847], ["O", "4a", 0, 0.3685, 0.855], ["O", "8b", 0.1522, 0.1827, 0.3933]]}}, "values": {"volume_Å3_per_atom": 10.35, "density_g_per_cm3": 3.6, "formation_energy_eV_per_atom": -2.155, "band_gap_eV": 7.0, "least_direct_gap_eV": 7.06, "magnetic_order": "none"}, "measured": ["Measured at an unlisted temperature: a = 9.634 Å, b = 5.481 Å and c = 4.843 Å (Zeitschrift für Kristallographie 154, 77, 1981; COD 8103600). The relaxed volume is 2.9% smaller. In the measured cell, the relaxed fractional coordinates put every atom within 0.03 Å of its measured place."], "notes_on_the_results": {"notes": ["Relaxed Li₂GeO₃: space group Cmc2_1, 12 atoms in the primitive cell, 10.35 Å³ per atom, 3.60 g/cm³", "Neighbours: Li has 4 O (2 at 1.91, 1 at 1.93 and 1 at 2.13 Å) [LiO₄ tetrahedron, uneven bonds, angles 101 to 118°]. Ge has 4 O (2 at 1.70 and 2 at 1.80 Å) [GeO₄ tetrahedron, angles 102 to 118°]. O1 has 2 Ge at 1.80 Å (118° apart) and 2 Li at 2.13 Å. O2 has 1 Ge at 1.70 Å and 3 Li (2 at 1.91 and 1 at 1.93 Å). The shortest Li–Li distance is 2.95 Å, Li–Ge 3.03 Å and Ge–Ge 3.09 Å.", "Formation energy: −2.155 eV per atom, from bcc Li (space group Im-3m), Ge (space group Fd-3m) and O₂ molecules.", "Magnetism: no moments.", "r²SCAN had relaxed the crystal to 10.56 Å³ per atom.", "Band gap (r²SCAN0): 7.00 eV, indirect, from a point near k = (0, 0, 0.48) to Γ. The least direct gap is 7.06 eV, at Γ. On this structure r²SCAN's gap is 4.68 eV, and its least direct gap is 4.78 eV. Here k is in the reciprocal axes of the conventional cell."]}, "run_times": {"this_calculation": ["r²SCAN single point, 4 runs (12 atoms): from 6 s (36 k-points) to 41 s (300 k-points) on 4 vCPUs (Intel Xeon), summing to 99 s.", "r²SCAN relaxation (12 atoms, 96 k-points, 5 steps): 36 s on 4 vCPUs (Intel Xeon).", "r²SCAN0 relaxation (12 atoms, 36 k-points, 5 steps): 58 s on 16 vCPUs (Intel Xeon).", "r²SCAN single point with band energies, 2 runs (12 atoms, 96 k-points): 21 s (bands at 17 k-points) and 24 s (bands at 101 k-points) on 4 vCPUs (Intel Xeon).", "r²SCAN0 single point with band energies (12 atoms, 48 k-points, bands at 3 k-points): 64 s on 16 vCPUs (Intel Xeon).", "Together these used 45 vCPU-minutes."]}}